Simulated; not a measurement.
{"what": "Modifying a surface, as before an etch: added HBr, on a rearranged form of bare monoclinic ZrO₂(001)", "coverage": "1 HBr molecule in the cell, which is 0.9 per nm², or 1/4 for each (1×1) cell of the unreconstructed face", "series": "The coverage changes, through 1, 3, 6, 9 and 12 in the cell.", "method": "Plane-wave PAW DFT in our DFT code, with a smooth cutoff centred on 570 eV, a Γ-centred 2×2 mesh, a dipole correction, and Gaussian smearing of 0.02 eV, extrapolated to zero. Slabs and gases were relaxed in r²SCAN+rVV10. RPBE, rev-vdW-DF2 and HSE06 are single points on the r²SCAN+rVV10 structures and lattice, and of those only rev-vdW-DF2 has dispersion. The cell keeps the untreated lattice, so a modified layer can be strained. Energies have no zero-point, thermal or spin–orbit terms, and none is a barrier. Each slab's energy had a search for lower electronic states, spin-polarised ones included (a lighter one in HSE06). Each gas is the lowest of a few shapes, in each functional's own lowest spin, which needn't be the measured ground state.", "starting_surface": "Zr₃₂O₆₄, over 107.3 Å². The slab was cut from the bulk crystal, with 4 trilayers, of which the lowest is held. Its back is bare and relaxed. All that, and any count in its name, describes the surface as it was first made. A further search with nothing added, on learned potentials and then in DFT, found a rearranged form, which is the start here. Its energy against the first, in eV a cell, is -0.31 in r²SCAN+rVV10, -0.10 in RPBE and -0.19 in rev-vdW-DF2. Back bonds broken: 2 Zr–O. New ones: 2 Zr–O. A real surface needn't have this form.", "search": "Basin hopping with short anneals, on the learned potentials PET-MAD-XS and PET-MAD-S (1.6), which have no spin, tried 4,809 structures, with the added atoms on the surface, in its bonds and beneath it. The lowest from a search that began on the surface as it was first made was a start and a candidate too. The lowest structures on like materials and with other added elements were also tried here, first on a learned potential. The surface's own atoms could move, but none was added or lost. A structure didn't count if a molecule had come off (but for a hydride that hydrogen bonds hold), if two like added atoms had bonded, if one lay among the held atoms, or if it stood over 6 Å above the starting top. DFT calculated 18 of them and relaxed 11, with PET-MAD-S choosing the optimiser's steps. The lowest in this cell needn't be the real surface's form, nor one that it can reach.", "known_errors": "This surface's values haven't been checked against measurements. On elemental metals, r²SCAN+rVV10 overbound 14 measured adatoms by a mean 12% of their bonds (0.41 eV), and RPBE erred by 5%. Against nine measured enthalpies of reactions among main-group gases, the bare electronic energies were off by a mean 2% (0.16 eV) in r²SCAN+rVV10, 8% in RPBE, 5% in rev-vdW-DF2 and 2% in HSE06. Against four of tungsten's fluorides, which also lack spin–orbit coupling, r²SCAN+rVV10 overbound by a mean 7% (0.9 eV). Removal energies haven't been checked against measurements, and aren't etch rates. They can jump by several eV between coverages, with how well the hole heals. Of about 1,600 whose remaining atoms another calculation also reached, a fifth were over 10% lower with the rest in its lowest known form. RPBE's removal energies can be far below the others'. In one test each on Si, TiN and HfO₂, relaxing the slabs in RPBE at its own volume raised them by 1, 5 and 19% (up to 0.65 eV), which closed under a fifth of that difference. A second search, twice as hard and from another seed, ended over 0.05 eV a cell above or below the first in 3 of 78 plain overlayers, and in 33 of 76 rebuilt layers. Those 33 differed by a median 3% of the mean reaction energy (0.04 eV), and four by over 10%. On the same structures and one k-point, VASP differed from our DFT code by a mean 0.7% in both 173 reaction energies (0.01 eV) and 100 removal energies (0.03 eV).", "lowest_structure_in_r²SCAN+rVV10": "The added atoms lie on the surface, and break none of its back bonds. Still whole: 0 of the 1 HBr.", "reaction_energies_eV (negative is downhill)": [{"reaction": "HBr(g) → HBr(surface, split or whole)", "mean_from_the_starting_surface": {"r²SCAN+rVV10": -2.89, "RPBE": -1.84, "rev-vdW-DF2": -2.57, "HSE06": -2.42}, "methods_on_its_sign": "they agree"}], "the_modified_layer": {"about": "All in r²SCAN+rVV10, as means over each group. For the surface's own atoms, two numbers are the values before and after the modification. Bonds are judged by distance. A back bond joins two of the starting surface's atoms, other than H and terminal groups, and counts as broken once it's 25% longer or another atom has gone into it. ICOHP (more negative for a stronger covalent bond, and not a bond energy) and the bond order ICOBI come from our DFT code's own, still provisional projection, and compare only between bonds of the same elements. Bader's charges are left out where their basins are in doubt. Löwdin's depend on the projection, and show only trends.", "added_atoms": [{"atoms": "1 Br, bonded to 2 Zr", "height_over_those_Å": 1.51, "Bader_charge_e": -0.68, "Löwdin_charge_e": -0.34, "Br–Zr": {"length_Å": 2.81, "range_Å": [2.74, 2.88], "ICOHP_eV": -2.69, "ICOBI": 0.45}}, {"atoms": "1 H, bonded to 1 O", "height_over_those_Å": 0.94, "Bader_charge_e": 0.6, "Löwdin_charge_e": 0.42, "H–O": {"length_Å": 0.962, "ICOHP_eV": -9.31, "ICOBI": 0.79}}], "lowest_and_highest_added_atom_over_the_starting_top_Å": [0.46, 1.09], "mean_distance_to_the_nearest_like_added_atom_Å": {"H": 10.26, "Br": 10.26}, "the_surface's_atoms": [{"atoms": "1 O, bonded to 1 H of the added atoms", "rise_Å": 0.31, "Bader_charge_e": [-1.27, -1.29], "change_of_Löwdin_charge_e": -0.04, "back_bonds_an_atom": {"before": 2.0, "kept": 2.0}, "kept_back_bonds": {"to": "Zr", "length_Å": [1.993, 2.193], "ICOHP_eV": [-6.33, -3.85], "ICOBI": [0.909, 0.49]}}, {"atoms": "2 Zr, bonded to 1 Br of the added atoms", "rise_Å": 0.06, "Bader_charge_e": [2.62, 2.62], "change_of_Löwdin_charge_e": -0.05, "back_bonds_an_atom": {"before": 5.5, "kept": 5.5}, "kept_back_bonds": {"to": "O", "length_Å": [2.099, 2.139], "ICOHP_eV": [-4.78, -4.35], "ICOBI": [0.656, 0.592]}}], "broken_back_bonds_in_the_cell": 0}, "levels_eV": {"about": "The edges are the highest filled and lowest empty levels on the mesh, from the vacuum over the top face. The whole slab's are often states of its untreated back, so the upper half's take only levels with a third or more of their weight above about the starting slab's middle, and can jump by 1 eV or more as a level crosses that share. They are a thin slab's, which may be surface states, and aren't the bulk's ionisation energy or electron affinity.", "edges": {"r²SCAN+rVV10": {"before": {"whole_slab": [-7.68, -3.7], "upper_half": [-8.02, -3.51]}, "after": {"whole_slab": [-7.45, -3.46], "upper_half": [-7.67, -3.26]}}, "HSE06": {"before": {"whole_slab": [-8.43, -3.37], "upper_half": [-8.76, -3.16]}, "after": {"whole_slab": [-8.19, -3.12], "upper_half": [-8.26, -2.89]}}}, "rise_of_the_vacuum_level_over_the_held_atoms'_potential": {"r²SCAN+rVV10": -0.23, "RPBE": -0.21, "rev-vdW-DF2": -0.24, "HSE06": -0.24}}, "other_structures": {"others_that_r²SCAN+rVV10_relaxed_to_within_0.01_to_0.2_eV_a_cell": 2, "some_with_other_sites_or_bonds (which needn't be the next lowest)": [{"r²SCAN+rVV10_energy_above_this_one_eV_a_cell": 0.12, "added_atoms": "1 Br bonded to 2 Zr; 1 H bonded to 1 O. Broken bonds of the surface's own: 1."}]}, "structure": {"about": "Relaxed in r²SCAN+rVV10, in Cartesian Å, and without its 56 deepest atoms.", "cell": [[10.255, 0.0, 0.0], [0.0, 10.464, 0.0], [0.0, 0.0, 29.0]], "added": ["H 3.08 3.90 13.17", "Br 0.21 4.05 12.53"], "others": ["O 3.28 3.92 12.23", "O 7.80 7.11 12.08", "O 2.60 6.88 12.02", "O 2.84 1.17 11.94", "O 8.07 1.31 11.94", "O 5.52 9.45 11.86", "O 0.38 9.40 11.84", "O 7.08 4.34 11.80", "Zr 8.59 5.55 11.21", "Zr 3.71 5.64 11.07", "Zr 9.33 0.19 10.98", "Zr 4.18 0.14 10.97", "Zr 6.65 8.17 10.88", "Zr 1.43 8.07 10.87", "Zr 2.05 2.62 10.83", "Zr 7.12 2.67 10.76", "O 5.18 6.82 10.42", "O 10.22 6.78 10.39", "O 5.36 1.65 10.38", "O 0.36 1.55 10.32", "O 3.09 9.17 9.91", "O 8.24 9.21 9.90", "O 3.33 3.99 9.76", "O 8.53 3.94 9.70", "O 7.82 6.52 9.43", "O 2.79 6.53 9.39", "O 2.99 1.33 9.34", "O 8.17 1.30 9.31", "O 0.96 3.66 9.09", "O 5.80 9.04 9.05", "O 6.04 3.68 9.04", "O 0.67 8.97 9.04", "Zr 9.46 7.57 8.55", "Zr 4.37 7.64 8.50", "Zr 9.65 2.51 8.47", "Zr 4.50 2.49 8.46", "Zr 2.07 10.23 8.16", "Zr 7.25 10.25 8.14", "Zr 2.11 4.98 8.11", "Zr 7.25 4.97 8.11"]}, "run_times": ["r²SCAN+rVV10 relaxation of the starting surface in our DFT code, with other functionals' single points, 2 runs (96 atoms): 742 to 1,550 s each on 16 vCPUs (Intel Xeon).", "r²SCAN+rVV10 relaxations of a gas in our DFT code, with other functionals' single points (2 atoms): 320 s on 8 vCPUs (AMD EPYC).", "relaxations with the treatment undone, on the learned potential PET-MAD-S (1.6): 32 s on 16 vCPUs (AMD EPYC 9755).", "HSE06 single points in our DFT code, from r²SCAN+rVV10's states (96 atoms): 938 s on 32 vCPUs (Intel Xeon).", "basin hopping on the learned potentials PET-MAD-XS and PET-MAD-S (1.6), 3 runs (98 atoms): 871 to 1,253 s each on 16 vCPUs (AMD EPYC).", "r²SCAN+rVV10 relaxations of a coverage's candidates in our DFT code, with other functionals' single points (98 atoms): 1,488 s on 16 vCPUs (AMD EPYC).", "relaxations with a learned potential, and not DFT, 2 runs (98 atoms): 2 s each on one shared H100.", "a look for atoms to remove, on the learned potential PET-MAD-S (1.6): 1 s on 16 vCPUs (AMD EPYC 9755).", "HSE06 single points in our DFT code, from r²SCAN+rVV10's states (98 atoms): 51 s on one H100."]}